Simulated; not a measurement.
{"formula": "SrSb2Se4", "space_group": "Cmcm", "property": "spin–orbit splittings at the band edges", "method": {"name": "r²SCAN with spin–orbit coupling", "program": "dft", "known_error": "In our tests on 11 semiconductors with no atom heavier than tellurium, r²SCAN's split-off energies were typically 5% under the measured ones (in Carrier and Wei, arXiv:cond-mat/0403409), while its gaps are usually too narrow, and its spin splittings have had only one test against measurement (Sakano et al., arXiv:1205.3005)."}, "notes": ["The bands, and so the gap, were made self-consistent with spin–orbit coupling, with no atom moved.", "The crystal has an inversion, which with time reversal keeps every level twofold, so no band's spins are split.", "Coordinates of k are in the reciprocal axes of the conventional cell.", "The remaining notes are on the crystal's structure and ground state.", "The ground state's two gaps alone don't show whether spin–orbit coupling has inverted the bands.", "With spin–orbit coupling a gap in r²SCAN+rVV10 is usually too narrow, unless the bands are inverted, so it needn't be nearer the real one than the gap without."], "caution": "Some of these results are doubtful; see the notes after them.", "values": {"r²SCAN_gap_without_the_coupling_eV": 0.29, "r²SCAN_gap_with_the_coupling_eV": 0.15, "valence_top_at": "zone-boundary point k = (0, 1, 0)", "conduction_bottom_at": "zone-boundary point k = (0, 1, 0)", "valence_spin_splitting_meV": 0, "valence_spin_splitting_coefficient_α_eV_Å": 0, "conduction_spin_splitting_meV": 0, "conduction_spin_splitting_coefficient_α_eV_Å": 0}, "structure": {"cell": {"a": 4.119, "b": 13.467, "c": 14.03}, "sites": [["Sr", "4c", 0, 0.1109, 0.25], ["Sb", "8f", 0, 0.3661, 0.0694], ["Se", "4a", 0, 0, 0], ["Se", "4c", 0, 0.4466, 0.25], ["Se", "8f", 0, 0.2711, 0.6164]], "relaxed_in": "r²SCAN+rVV10", "starting_structure": "a calculated one from the Alexandria database"}, "ground_state": {"method": "r²SCAN+rVV10", "program": "dft", "energy_above_hull_meV_per_atom": 62, "magnetic_order": "none"}, "notes_on_the_results": {"notes": ["In so narrow a gap the coupling may have inverted the bands, which this calculation doesn't check.", "Without the coupling, the conduction edge at the zone-boundary point k = (0, 1, 0) has three levels within 530 meV. With it, the second pair of levels there lies 269 meV higher than the first, and the third 660 meV higher. The closest fit to one threefold level has a split-off energy of 302 meV. That doesn't count as a value, since levels so far apart may be unrelated, and fit by chance.", "Without the coupling, the valence edge isn't a threefold level that lies clear of the other bands, so it gets no split-off energy.", "The remaining notes are on the crystal's structure and ground state.", "In r²SCAN+rVV10, a gap as narrow as this crystal's is often half the real one, or less."]}, "run_times": {"this_property": ["r²SCAN single point, 2 runs (14 atoms): 13 s (24 k-points) and 25 s (96 k-points) on 4 vCPUs (AMD EPYC).", "r²SCAN single point with band energies (14 atoms, 80 k-points, bands at 84 k-points): 18 s on 16 vCPUs (AMD EPYC).", "r²SCAN single point with band energies, 2 runs (14 atoms, 80 k-points): 21 s (bands at 4 k-points) and 25 s (bands at 14 k-points) on 4 vCPUs (AMD EPYC).", "r²SCAN+SOC single point with band energies (14 atoms, 48 k-points, with a search for the band edges over many further k-points): 21 s on 16 vCPUs (AMD EPYC).", "Together these used 16 vCPU-minutes."]}}